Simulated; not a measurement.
{"step": "Pt(CH3)3* → Pt(CH3)2* + CH3*", "face": "Pt(111)", "about": "Part of a network of reactions for the thermal atomic layer deposition of Pt on itself. The slab was cut from the crystal at rev-vdW-DF2's lattice (a = 3.954 Å), and is 6.8 Å thick, with its lowest 50% of atoms held. In rev-vdW-DF2's tests of this slab with Cl, CO and an adatom, a finer k-mesh than the energies' moved an energy of adsorption by up to 0.02 eV (1.5%), a wider cell (where the site was the same) by 0.03 eV (1.7%), and more held layers by 0.04 eV (2.7%), where the percentages are of those energies' mean size.", "method": "Plane-wave PAW DFT in our DFT code. rev-vdW-DF2 made the structures and vibrations, from starts that learned potentials proposed, and r²SCAN+rVV10, optB88-vdW and RPBE are single points on those structures. optB88-vdW is close kin to rev-vdW-DF2, so their agreement shows little, and RPBE has no dispersion, so it binds large fragments too weakly. A star marks what is adsorbed. Each fragment is alone in its cell on a clean face, where a film that grows is crowded and rough. Energies are electronic, with no zero-point energy unless they say so. The slab is Pt76, with its lowest 38 atoms held, in a cell of 1.29 nm² by 25 Å, with a dipole correction. Its k-mesh is 2×2 shifted for structures and 3×3 shifted for energies, which are extrapolated from a Gaussian smearing of 0.2 eV. Each energy had a search for lower electronic states. rev-vdW-DF2's also tested for a magnet, and the other methods have spin only where it found one. Wavenumbers are with the slab held still, so by the reduced mass the stretch of a bond to one of its atoms is too low, by up to about half where that atom is much the lighter. Reactants and products are each at their lowest found, and apart, from runs that aren't among those timed here. Atoms count as bonded within 1.22 times the sum of their covalent radii plus 0.1 Å, and hollows of different stacking aren't told apart.", "search": "The learned potential PET-MAD began 18 scans and 40 guesses with the bonds half made, and refined the lowest, which it also tried at 24 other places. Another learned potential climbed from 32 copies of the lowest tops. DFT tried 2 of the lowest paths, and a lower one may exist. Moves between sites and conformers are taken to be faster than the step. One calculator jumped between all these structures, which is the likely cause of any warning on its trajectory's energy.", "known_errors": ["Against 15 barriers of small molecules on Ru, Rh, Ir and NiAl, derived from measurements (three are those of functionals that match molecular beams, one of them RPBE), the mean absolute error was 0.41 eV (46% of the mean size) in rev-vdW-DF2, 0.50 (55%) in r²SCAN+rVV10, 0.35 (39%) in optB88-vdW and 0.16 (18%) in RPBE. On average rev-vdW-DF2 put the 7 from the gas 0.56 eV (77%) too low, the 5 splittings on the surface 0.29 eV (31%) too low and the 3 recombinations 0.28 eV (22%) too high. In rev-vdW-DF2, 29 differences between them of over 0.2 eV (0.87 on average) were 58% off, and 86% had the right sign. So rev-vdW-DF2 missed our pass mark (0.2 eV and 25%, with differences under 50% off and 85% right in sign). RPBE met it. Trends between faces are barely tested. No measured case had a halogen, a precursor or a large ligand, or was on Mo or a silicide.", "In all 26 whole reactions that were checked against tabulated enthalpies (of metal halides, carbonyls and RuO₄), all four methods put the way from the gaseous precursor to the film too far uphill, by a mean 1.6 to 1.9 eV a molecule (47% to 57% of the mean size). Their spread doesn't show this error, and how it's shared among the steps is unknown.", "A random 162 steps were searched again on PET-MAD alone, about three times as hard and from another seed. In rev-vdW-DF2 its top was over 0.1 eV lower (about 14% of a typical barrier) in 24, and that much higher in 11. Only 10 of the lower ones were converged saddles that lead to the products, and those were at most 0.5 eV lower.", "As a test of the program alone, VASP made r²SCAN+rVV10 single points on the same structures for 1099 steps of smaller fragments without spin. Its barriers differed from our DFT code's by a mean 0.004 eV (0.6% of their mean size), and by at most 0.03."], "outcome": "The top is a saddle that was converged on DFT's forces, with a negative curvature along its mode. DFT relaxations from its two sides gave the structures before and after it. Those could stop at 0.05 eV/Å, so either may be a shelf and no true minimum.", "top_above_the_reactants_eV": {"rev-vdW-DF2": 0.66, "r²SCAN+rVV10": 0.62, "optB88-vdW": 0.71, "RPBE": 0.88, "range": "0.26 eV, 36% of their mean size (0.09 eV without RPBE)"}, "reaction_energy_eV": {"rev-vdW-DF2": -0.18, "r²SCAN+rVV10": -0.26, "optB88-vdW": -0.16, "RPBE": -0.17, "range": "0.10 eV, 52% of their mean size (0.10 eV without RPBE)", "signs": "agree"}, "rates": {"about": "By transition-state theory, at kT/h over the highest in free energy of the top and the two sides, with no tunnelling, diffusion or count of equivalent paths. Where two fragments meet, a constant is per site, and is to be multiplied by both coverages. The adsorbate's atoms vibrate harmonically on a rigid slab, with imaginary modes and those under 50 cm⁻¹ raised to that, which understates the entropy of what is loosely bound.", "°C": [200, 300, 400], "forward": {"rev-vdW-DF2_zero_point_change_to_the_top_eV": -0.08, "rev-vdW-DF2_prefactor_over_the_top_at_300_°C_per_s": "2.2e+12", "log10_rate_constant_per_s": {"rev-vdW-DF2": [6.1, 7.2, 8.0], "r²SCAN+rVV10": [6.6, 7.6, 8.3], "optB88-vdW": [5.6, 6.8, 7.7], "RPBE": [3.8, 5.3, 6.4], "range": [2.8, 2.3, 1.9], "range_without_RPBE": [1.0, 0.8, 0.6]}}, "backward": {"rev-vdW-DF2_zero_point_change_to_the_top_eV": -0.02, "rev-vdW-DF2_prefactor_over_the_top_at_300_°C_per_s": "1.6e+11", "log10_rate_constant_per_s": {"rev-vdW-DF2": [2.6, 4.1, 5.1], "r²SCAN+rVV10": [2.1, 3.7, 4.8], "optB88-vdW": [2.2, 3.7, 4.9], "RPBE": [0.3, 2.2, 3.6], "range": [2.3, 1.9, 1.5], "range_without_RPBE": [0.5, 0.4, 0.3]}}}, "in_rev-vdW-DF2": {"apart": {"Pt(CH3)3*": "Pt to 3 Pt", "Pt(CH3)2*": "Pt to 3 Pt", "CH3*": "C to 1 Pt"}, "along_the_path": {"before": {"eV_against_the_top_on_the_structures_mesh": -0.67, "parting_Pt1–C2_Å": 2.06, "bonded": "Pt to 3 Pt"}, "top": {"eV_against_the_top_on_the_structures_mesh": 0.0, "parting_Pt1–C2_Å": 2.17, "bonded": "Pt to 3 Pt; C to 1 Pt"}, "after": {"eV_against_the_top_on_the_structures_mesh": -0.83, "parting_Pt1–C2_Å": 4.12, "bonded": "Pt to 3 Pt; C to 1 Pt"}}, "at_the_top": {"bonds_to_the_slab_Å": {"Pt1–Pt(s)": [2.52, 2.71, 2.81], "C2–Pt(s)": [2.39]}, "own_bonds_Å": {"Pt1–C2": 2.17, "Pt1–C6": 2.07, "Pt1–C10": 2.08}, "bader_charge_e": 0.23, "bader_charges_e": {"Pt1": 0.32, "C2": -0.19, "C6": -0.12, "C10": -0.08}, "work_function_eV": {"clean": 5.95, "with_it": 5.16}, "d_band_centre_of_the_bonded_atoms_when_clean_eV": -2.18, "largest_move_of_a_slab_atom_Å": 0.17, "wavenumbers_cm-1": "160i 45 60 75 85 104 114 132 143 170 220 266 381 510 515 551 730 733 777 791 812 1149 1165 1194 1313 1364 1380 1387 1394 1404 2702 2921 2924 2926 3015 3023 3039 3051 3060", "structure_Å": "Pt1 0.00 0.00 2.14; C2 2.08 -0.48 2.52; H3 1.52 -0.88 3.41; H4 2.68 0.39 2.82; H5 2.71 -1.33 2.20; C6 -1.70 -0.34 3.27; H7 -2.52 0.28 2.87; H8 -1.94 -1.41 3.15; H9 -1.52 -0.09 4.32; C10 0.20 1.70 3.32; H11 0.44 1.39 4.35; H12 -0.74 2.27 3.29; H13 1.02 2.29 2.88; Pt(s) -0.43 -1.84 0.07; Pt(s) -0.85 1.02 0.00; Pt(s) 1.84 -0.15 0.16"}}, "run_times": ["a search for a fragment's poses with the learned potential PET-MAD (89 atoms): 429 s on 16 vCPUs (Intel Xeon).", "a search for a step's saddles with the learned potential PET-MAD (89 atoms): 2,152 s on 16 vCPUs (Intel Xeon).", "rev-vdW-DF2 search for a saddle and its ends in our DFT code, with the learned potential PET-MAD choosing the steps (89 atoms): 1,247 s on 16 vCPUs (AMD EPYC).", "rev-vdW-DF2 relaxation of a slab in our DFT code (76 atoms): 85 s on 16 vCPUs (Intel Xeon).", "rev-vdW-DF2 single point on a slab in our DFT code, with a search for lower electronic states, 3 runs (76 to 89 atoms): 26 to 1,450 s each on 16 vCPUs (AMD EPYC, Intel Xeon).", "r²SCAN+rVV10 single point on a slab in our DFT code, with a search for lower electronic states, 2 runs (76 to 89 atoms): 201 to 250 s each on 16 vCPUs (AMD EPYC).", "optB88-vdW single point on a slab in our DFT code, with a search for lower electronic states, 2 runs (76 to 89 atoms): 106 to 261 s each on 16 vCPUs (AMD EPYC, Intel Xeon).", "RPBE single point on a slab in our DFT code, with a search for lower electronic states, 2 runs (76 to 89 atoms): 75 to 88 s each on 16 vCPUs (AMD EPYC, Intel Xeon).", "searches for saddles and their ends with a learned potential, and not DFT (89 atoms): 27 s on one shared H100.", "rev-vdW-DF2 force constants of an adsorbate by finite differences in our DFT code, 3 runs (89 atoms): 647 to 1,096 s each on 16 vCPUs (AMD EPYC, Intel Xeon)."]}